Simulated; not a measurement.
{"series": "Responses to fields and strains: Fluorite oxides with 4 Bi on cation sites and 2 anion vacancies, in a cell of 32 formula units, stress-free", "what_changes": "the host", "about": "These values are gathered from the members' own records, and the series may have further members that aren't given here. A pair of members is compared in the methods that have both. The methods disagree on it if two put it in opposite orders, each by more than any stated margin, and it's otherwise too close to tell if one is within that margin. Signs are counted likewise. A percentage is null where the mean size is within the margin. Agreement between methods doesn't show that they're right.", "quantities": [{"quantity": "the polar phase's mean static permittivity", "methods_and_checks": ["DFT, for one domain at 0 K, from structures that the learned potential PET-MAD proposed. Each functional has its own relaxations. Against measurements, the static permittivity of stress-free cells in r²SCAN+rVV10 had errors of −31 to +145% (8 values) in HfO2 and its alloys and −11 to +27% (6 values) in ZrO2 and its alloys."], "members": [{"member": "Hf0.5Zr0.5O2", "r²SCAN+rVV10": 26.0, "r²SCAN": 26.9, "PBEsol": 27.5, "LDA": 25.7, "HSE06": 26.1}, {"member": "HfO2", "r²SCAN+rVV10": 24.0, "r²SCAN": 24.7, "PBEsol": 25.5, "LDA": 24.5, "HSE06": 24.1}, {"member": "ZrO2", "r²SCAN+rVV10": 28.3, "r²SCAN": 29.3, "PBEsol": 29.8, "LDA": 27.6, "HSE06": 28.4}], "agreement": {"margin": 0.3, "all methods": {"on_each_member's_sign": {"agree": 3, "disagree": 0}, "on_each_pair's_order": {"agree": 3, "disagree": 0}}, "r²SCAN against r²SCAN+rVV10": {"on_each_member's_sign": {"agree": 3, "disagree": 0}, "on_each_pair's_order": {"agree": 3, "disagree": 0}, "mean_difference": 0.867, "mean_absolute_difference_as_percent_of_the_mean_size": 3.3, "mean_absolute_difference_in_changes_between_members_as_percent_of_their_mean_size": 7.0}, "PBEsol against r²SCAN+rVV10": {"on_each_member's_sign": {"agree": 3, "disagree": 0}, "on_each_pair's_order": {"agree": 3, "disagree": 0}, "mean_difference": 1.5, "mean_absolute_difference_as_percent_of_the_mean_size": 5.7, "mean_absolute_difference_in_changes_between_members_as_percent_of_their_mean_size": 0.0}, "LDA against r²SCAN+rVV10": {"on_each_member's_sign": {"agree": 3, "disagree": 0}, "on_each_pair's_order": {"agree": 3, "disagree": 0}, "mean_difference": -0.167, "mean_absolute_difference_as_percent_of_the_mean_size": 1.9, "mean_absolute_difference_in_changes_between_members_as_percent_of_their_mean_size": 27.9}, "HSE06 against r²SCAN+rVV10": {"on_each_member's_sign": {"agree": 3, "disagree": 0}, "on_each_pair's_order": {"agree": 3, "disagree": 0}, "mean_difference": 0.1, "mean_absolute_difference_as_percent_of_the_mean_size": 0.4, "mean_absolute_difference_in_changes_between_members_as_percent_of_their_mean_size": 0.0}}}, {"quantity": "the polar phase's e33, in C/m²", "methods_and_checks": ["DFT, for one domain at 0 K, from structures that the learned potential PET-MAD proposed. Each functional has its own relaxations. Signs are for an axis along the polarisation, as counted from the fluorite structure. This quantity wasn't checked against measurements in HfO2 or ZrO2."], "members": [{"member": "Hf0.5Zr0.5O2", "r²SCAN": -1.54, "PBEsol": -1.64, "LDA": -1.63, "HSE06": -1.51}, {"member": "HfO2", "r²SCAN": -1.37, "PBEsol": -1.41, "LDA": -1.74, "HSE06": -1.49}, {"member": "ZrO2", "r²SCAN": -1.64, "PBEsol": -1.79, "LDA": -1.76, "HSE06": -1.54}]}, {"quantity": "the polar phase's d33 with its plane clamped, in pm/V", "methods_and_checks": ["DFT, for one domain at 0 K, from structures that the learned potential PET-MAD proposed. Each functional has its own relaxations. Signs are for an axis along the polarisation, as counted from the fluorite structure. This quantity wasn't checked against measurements in HfO2 or ZrO2."], "members": [{"member": "Hf0.5Zr0.5O2", "r²SCAN": -5.14, "PBEsol": -6.37, "LDA": -5.29, "HSE06": -4.79}, {"member": "HfO2", "r²SCAN": -4.13, "PBEsol": -4.68, "LDA": -6.88, "HSE06": -4.49}, {"member": "ZrO2", "note": "Its own record lists a doubt. The polar phase's softest strain has a modulus of 43 GPa in r²SCAN+rVV10, 41 GPa in r²SCAN, 35 GPa in PBEsol, 61 GPa in LDA and 44 GPa in HSE06, so the constants d that involve it are uncertain.", "r²SCAN": -5.62, "PBEsol": -7.3, "LDA": -5.7, "HSE06": -4.91}]}, {"quantity": "the tetragonal phase's mean static permittivity", "methods_and_checks": ["DFT, for one domain at 0 K, from structures that the learned potential PET-MAD proposed. Each functional has its own relaxations. Against measurements, the static permittivity of stress-free cells in r²SCAN+rVV10 had errors of −31 to +145% (8 values) in HfO2 and its alloys and −11 to +27% (6 values) in ZrO2 and its alloys."], "members": [{"member": "Hf0.5Zr0.5O2", "note": "In every method the tetragonal cell has distorted with the cell's own period, and only 48 to 62% of the Hf and Zr that could have eight bonds keep them. That can halve its permittivity.", "r²SCAN+rVV10": 37.3, "r²SCAN": 37.0, "PBEsol": 39.1, "LDA": 37.7, "HSE06": 35.9}, {"member": "HfO2", "note": "In every method the tetragonal cell has distorted with the cell's own period, and only 38 to 52% of the Hf and Zr that could have eight bonds keep them. That can halve its permittivity.", "r²SCAN+rVV10": 33.0, "r²SCAN": 33.5, "PBEsol": 35.4, "LDA": 34.1, "HSE06": 32.8}, {"member": "ZrO2", "note": "In every method the tetragonal cell has distorted with the cell's own period, and only 71 to 76% of the Hf and Zr that could have eight bonds keep them. That can halve its permittivity.", "r²SCAN+rVV10": 41.8, "r²SCAN": 46.9, "PBEsol": 44.6, "LDA": 37.1, "HSE06": 46.5}], "agreement": {"margin": 0.4, "all methods": {"on_each_member's_sign": {"agree": 3, "disagree": 0}, "on_each_pair's_order": {"agree": 2, "disagree": 1}}, "r²SCAN against r²SCAN+rVV10": {"on_each_member's_sign": {"agree": 3, "disagree": 0}, "on_each_pair's_order": {"agree": 3, "disagree": 0}, "mean_difference": 1.77, "mean_absolute_difference_as_percent_of_the_mean_size": 5.3, "mean_absolute_difference_in_changes_between_members_as_percent_of_their_mean_size": 61.4}, "PBEsol against r²SCAN+rVV10": {"on_each_member's_sign": {"agree": 3, "disagree": 0}, "on_each_pair's_order": {"agree": 3, "disagree": 0}, "mean_difference": 2.33, "mean_absolute_difference_as_percent_of_the_mean_size": 6.2, "mean_absolute_difference_in_changes_between_members_as_percent_of_their_mean_size": 11.4}, "LDA against r²SCAN+rVV10": {"on_each_member's_sign": {"agree": 3, "disagree": 0}, "on_each_pair's_order": {"agree": 2, "disagree": 1}, "mean_difference": -1.07, "mean_absolute_difference_as_percent_of_the_mean_size": 5.5, "mean_absolute_difference_in_changes_between_members_as_percent_of_their_mean_size": 65.9}, "HSE06 against r²SCAN+rVV10": {"on_each_member's_sign": {"agree": 3, "disagree": 0}, "on_each_pair's_order": {"agree": 3, "disagree": 0}, "mean_difference": 1.03, "mean_absolute_difference_as_percent_of_the_mean_size": 5.6, "mean_absolute_difference_in_changes_between_members_as_percent_of_their_mean_size": 69.3}}}, {"quantity": "the monoclinic phase's mean static permittivity", "methods_and_checks": ["DFT, for one domain at 0 K, from structures that the learned potential PET-MAD proposed. Each functional has its own relaxations. Against measurements, the static permittivity of stress-free cells in r²SCAN+rVV10 had errors of −31 to +145% (8 values) in HfO2 and its alloys and −11 to +27% (6 values) in ZrO2 and its alloys."], "members": [{"member": "Hf0.5Zr0.5O2", "r²SCAN+rVV10": 21.1, "r²SCAN": 21.4, "PBEsol": 21.5, "LDA": 20.3, "HSE06": 20.7}, {"member": "HfO2", "r²SCAN+rVV10": 19.9, "r²SCAN": 20.3, "PBEsol": 20.4, "LDA": 19.3, "HSE06": 19.6}, {"member": "ZrO2", "note": "In r²SCAN+rVV10 the monoclinic cell lies 26% of the way from the pure phase to the tetragonal phase, so its permittivity can be far from an undistorted one's.", "r²SCAN+rVV10": 22.2, "r²SCAN": 22.5, "PBEsol": 22.5, "LDA": 21.5, "HSE06": 21.7}], "agreement": {"margin": 0.2, "all methods": {"on_each_member's_sign": {"agree": 3, "disagree": 0}, "on_each_pair's_order": {"agree": 3, "disagree": 0}}, "r²SCAN against r²SCAN+rVV10": {"on_each_member's_sign": {"agree": 3, "disagree": 0}, "on_each_pair's_order": {"agree": 3, "disagree": 0}, "mean_difference": 0.333, "mean_absolute_difference_as_percent_of_the_mean_size": 1.6, "mean_absolute_difference_in_changes_between_members_as_percent_of_their_mean_size": 4.3}, "PBEsol against r²SCAN+rVV10": {"on_each_member's_sign": {"agree": 3, "disagree": 0}, "on_each_pair's_order": {"agree": 3, "disagree": 0}, "mean_difference": 0.4, "mean_absolute_difference_as_percent_of_the_mean_size": 1.9, "mean_absolute_difference_in_changes_between_members_as_percent_of_their_mean_size": 8.7}, "LDA against r²SCAN+rVV10": {"on_each_member's_sign": {"agree": 3, "disagree": 0}, "on_each_pair's_order": {"agree": 3, "disagree": 0}, "mean_difference": -0.7, "mean_absolute_difference_as_percent_of_the_mean_size": 3.3, "mean_absolute_difference_in_changes_between_members_as_percent_of_their_mean_size": 8.7}, "HSE06 against r²SCAN+rVV10": {"on_each_member's_sign": {"agree": 3, "disagree": 0}, "on_each_pair's_order": {"agree": 3, "disagree": 0}, "mean_difference": -0.4, "mean_absolute_difference_as_percent_of_the_mean_size": 1.9, "mean_absolute_difference_in_changes_between_members_as_percent_of_their_mean_size": 8.7}}}]}